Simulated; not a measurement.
{"formula": "RbGaAs2O7", "space_group": "P-1", "property": "spin–orbit splittings at the band edges", "method": {"name": "r²SCAN with spin–orbit coupling", "program": "dft", "known_error": "In our tests on 11 semiconductors with no atom heavier than tellurium, r²SCAN's split-off energies were typically 5% under the measured ones (in Carrier and Wei, arXiv:cond-mat/0403409), while its gaps are usually too narrow, and its spin splittings have had only one test against measurement (Sakano et al., arXiv:1205.3005)."}, "notes": ["The bands, and so the gap, were made self-consistent with spin–orbit coupling, with no atom moved.", "The crystal has an inversion, which with time reversal keeps every level twofold, so no band's spins are split.", "Coordinates of k are in the reciprocal axes of the conventional cell.", "The remaining notes are on the crystal's structure and ground state.", "The gap in r²SCAN is typically 20 to 30% too narrow, by our tests."], "values": {"r²SCAN_gap_without_the_coupling_eV": 3.77, "r²SCAN_gap_with_the_coupling_eV": 3.77, "valence_top_at": "zone-boundary point k = (0, 0, 0.5)", "conduction_bottom_at": "Γ", "valence_spin_splitting_meV": 0, "valence_spin_splitting_coefficient_α_eV_Å": 0, "conduction_spin_splitting_meV": 0, "conduction_spin_splitting_coefficient_α_eV_Å": 0}, "structure": {"cell": {"a": 6.347, "b": 6.434, "c": 8.316, "alpha": 96.31, "beta": 103.6, "gamma": 103.48}, "sites": [["Rb", "1a", 0, 0, 0], ["Rb", "1b", 0, 0, 0.5], ["Ga", "2i", 0.3764, 0.6868, 0.2268], ["As", "2i", 0.1761, 0.4698, 0.8123], ["As", "2i", 0.489, 0.2433, 0.3351], ["O", "2i", 0.0879, 0.6826, 0.2744], ["O", "2i", 0.218, 0.6481, 0.9842], ["O", "2i", 0.2298, 0.6255, 0.6551], ["O", "2i", 0.321, 0.3739, 0.2241], ["O", "2i", 0.3318, 0.2918, 0.8222], ["O", "2i", 0.4294, 0.9974, 0.2216], ["O", "2i", 0.4609, 0.2447, 0.529]], "relaxed_in": "r²SCAN", "starting_structure": "a guess, made by putting other elements into another crystal's structure, and relaxing or resizing it with learned potentials"}, "ground_state": {"method": "r²SCAN", "program": "dft", "energy_above_hull_meV_per_atom": 0, "magnetic_order": "none"}, "notes_on_the_results": {"notes": ["Without the coupling, neither edge is a threefold level that lies clear of the other bands, so no split-off energy is given."]}, "run_times": {"this_property": ["r²SCAN+SOC single point with band energies (22 atoms, 36 k-points, with a search for the band edges over many further k-points): 34 s on 16 vCPUs (Intel Xeon)."]}}